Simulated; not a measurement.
{"series": "Core levels after a step on bare Cu(111): Ti(NMe₂)₄ loses one NMe₂ after another, the first as it arrives from the gas", "what_changes": "the number of ligands already lost", "about": "These values are gathered from the members' own records, and the series may have further members that aren't given here. A pair of members is compared in the methods that have both. The methods disagree on it if two put it in opposite orders, each by more than any stated margin, and it's otherwise too close to tell if one is within that margin. Signs are counted likewise. A percentage is null where the mean size is within the margin. Agreement between methods doesn't show that they're right.", "quantities": [{"quantity": "Ti 2p3/2 binding energy from the Fermi level, in eV", "methods_and_checks": ["Plane-wave PAW DFT in VASP 6.6.1, as the difference of total energies with and without a core hole, corrected on a surface for the hole's periodic images. Each functional takes the same structure, which r²SCAN+rVV10 in our DFT code relaxed, mostly from a learned potential's proposal. Each element's binding energies are tied to one measured line, so the functionals' agreement on their size shows little, and it's their changes between members that test them. The runs have a frozen core, and on our test molecules r²SCAN's 2p shifts of Al, Si, P and S were on average 6 to 7% larger than all-electron PySCF's, by up to 0.6 eV, and some metals' were off by as large a share or more. A small shift whose initial- and final-state parts nearly cancel can be off by a larger one. A member with unlike atoms of an element gives the sort that its note names. Unless the quantity names an element, that atom can be of another element from one member to the next, as the one that binds comes first. Outside metals each face has its own zero, its vacuum level, so a change of binding energy between faces includes that of their potentials, and spectra wouldn't show it as it stands. Members can differ in their site and coverage, and their own records have the known errors."], "members": [{"member": "0", "note": "2p3/2 of Ti in C6H18N3Ti, bonded to 3 N, and to 3 Cu of the surface; its own record has a doubt; its sort is unchecked against measurements. The runs have no spin, and for such a Ti cases with and without spin compare poorly.", "RPBE": 455.19, "PBEsol": 455.11}, {"member": "1", "note": "2p3/2 of Ti in C4H12N2Ti, bonded to 2 N, and to 4 Cu of the surface; its own record has a doubt; its sort is unchecked against measurements. The runs have no spin, and for such a Ti cases with and without spin compare poorly.", "RPBE": 454.74, "PBEsol": 454.72}]}, {"quantity": "N 1s binding energy from the Fermi level, in eV", "methods_and_checks": ["Plane-wave PAW DFT in VASP 6.6.1, as the difference of total energies with and without a core hole, corrected on a surface for the hole's periodic images. Each functional takes the same structure, which r²SCAN+rVV10 in our DFT code relaxed, mostly from a learned potential's proposal. Each element's binding energies are tied to one measured line, so the functionals' agreement on their size shows little, and it's their changes between members that test them. The runs have a frozen core, and on our test molecules r²SCAN's 2p shifts of Al, Si, P and S were on average 6 to 7% larger than all-electron PySCF's, by up to 0.6 eV, and some metals' were off by as large a share or more. A small shift whose initial- and final-state parts nearly cancel can be off by a larger one. A member with unlike atoms of an element gives the sort that its note names. Unless the quantity names an element, that atom can be of another element from one member to the next, as the one that binds comes first. Outside metals each face has its own zero, its vacuum level, so a change of binding energy between faces includes that of their potentials, and spectra wouldn't show it as it stands. Members can differ in their site and coverage, and their own records have the known errors."], "members": [{"member": "0", "note": "1s of N in C2H6N, bonded to 2 C, and to 2 Cu of the surface; its sort is unchecked against measurements", "r²SCAN": 397.73, "RPBE": 397.8, "PBEsol": 397.95}, {"member": "1", "note": "1s of N in C2H6N, bonded to 2 C, and to 2 Cu of the surface; its sort is unchecked against measurements", "r²SCAN": 397.74, "RPBE": 397.8, "PBEsol": 397.96}], "agreement": {"margin": 0.1, "all methods": {"on_each_member's_sign": {"agree": 2, "disagree": 0}, "on_each_pair's_order": {"agree": 0, "disagree": 0, "too_close_to_tell": 1}}, "RPBE against r²SCAN": {"on_each_member's_sign": {"agree": 2, "disagree": 0}, "on_each_pair's_order": {"agree": 0, "disagree": 0, "too_close_to_tell": 1}, "mean_difference": 0.065, "mean_absolute_difference_as_percent_of_the_mean_size": 0.0, "mean_absolute_difference_in_changes_between_members_as_percent_of_their_mean_size": null}, "PBEsol against r²SCAN": {"on_each_member's_sign": {"agree": 2, "disagree": 0}, "on_each_pair's_order": {"agree": 0, "disagree": 0, "too_close_to_tell": 1}, "mean_difference": 0.22, "mean_absolute_difference_as_percent_of_the_mean_size": 0.1, "mean_absolute_difference_in_changes_between_members_as_percent_of_their_mean_size": null}}}, {"quantity": "C 1s binding energy from the Fermi level, in eV", "methods_and_checks": ["Plane-wave PAW DFT in VASP 6.6.1, as the difference of total energies with and without a core hole, corrected on a surface for the hole's periodic images. Each functional takes the same structure, which r²SCAN+rVV10 in our DFT code relaxed, mostly from a learned potential's proposal. Each element's binding energies are tied to one measured line, so the functionals' agreement on their size shows little, and it's their changes between members that test them. The runs have a frozen core, and on our test molecules r²SCAN's 2p shifts of Al, Si, P and S were on average 6 to 7% larger than all-electron PySCF's, by up to 0.6 eV, and some metals' were off by as large a share or more. A small shift whose initial- and final-state parts nearly cancel can be off by a larger one. A member with unlike atoms of an element gives the sort that its note names. Unless the quantity names an element, that atom can be of another element from one member to the next, as the one that binds comes first. Outside metals each face has its own zero, its vacuum level, so a change of binding energy between faces includes that of their potentials, and spectra wouldn't show it as it stands. Members can differ in their site and coverage, and their own records have the known errors."], "members": [{"member": "0", "note": "1s of C in C2H6N, bonded to 3 H and N; its sort is unchecked against measurements", "r²SCAN": 285.14, "RPBE": 285.14, "PBEsol": 285.09}, {"member": "1", "note": "1s of C in C2H6N, bonded to 3 H and N; its sort is unchecked against measurements", "r²SCAN": 285.18, "RPBE": 285.16, "PBEsol": 285.13}], "agreement": {"margin": 0.1, "all methods": {"on_each_member's_sign": {"agree": 2, "disagree": 0}, "on_each_pair's_order": {"agree": 0, "disagree": 0, "too_close_to_tell": 1}}, "RPBE against r²SCAN": {"on_each_member's_sign": {"agree": 2, "disagree": 0}, "on_each_pair's_order": {"agree": 0, "disagree": 0, "too_close_to_tell": 1}, "mean_difference": -0.01, "mean_absolute_difference_as_percent_of_the_mean_size": 0.0, "mean_absolute_difference_in_changes_between_members_as_percent_of_their_mean_size": null}, "PBEsol against r²SCAN": {"on_each_member's_sign": {"agree": 2, "disagree": 0}, "on_each_pair's_order": {"agree": 0, "disagree": 0, "too_close_to_tell": 1}, "mean_difference": -0.05, "mean_absolute_difference_as_percent_of_the_mean_size": 0.0, "mean_absolute_difference_in_changes_between_members_as_percent_of_their_mean_size": null}}}, {"quantity": "shift from the substrate's own line, of a surface atom that the species has changed, in eV", "methods_and_checks": ["Plane-wave PAW DFT in VASP 6.6.1, as the difference of total energies with and without a core hole, corrected on a surface for the hole's periodic images. Each functional takes the same structure, which r²SCAN+rVV10 in our DFT code relaxed, mostly from a learned potential's proposal. Each element's binding energies are tied to one measured line, so the functionals' agreement on their size shows little, and it's their changes between members that test them. The runs have a frozen core, and on our test molecules r²SCAN's 2p shifts of Al, Si, P and S were on average 6 to 7% larger than all-electron PySCF's, by up to 0.6 eV, and some metals' were off by as large a share or more. A small shift whose initial- and final-state parts nearly cancel can be off by a larger one. A member with unlike atoms of an element gives the sort that its note names. Unless the quantity names an element, that atom can be of another element from one member to the next, as the one that binds comes first. Outside metals each face has its own zero, its vacuum level, so a change of binding energy between faces includes that of their potentials, and spectra wouldn't show it as it stands. Members can differ in their site and coverage, and their own records have the known errors."], "members": [{"member": "0", "note": "2p3/2 of surface Cu bonded to 9 Cu, and to N of the species; its sort is unchecked against measurements", "r²SCAN": -0.36, "RPBE": -0.34, "PBEsol": -0.34}, {"member": "1", "note": "2p3/2 of surface Cu bonded to 9 Cu, and to N of the species; its sort is unchecked against measurements", "r²SCAN": -0.36, "RPBE": -0.34, "PBEsol": -0.34}], "agreement": {"margin": 0.1, "all methods": {"on_each_member's_sign": {"agree": 2, "disagree": 0}, "on_each_pair's_order": {"agree": 0, "disagree": 0, "too_close_to_tell": 1}}, "RPBE against r²SCAN": {"on_each_member's_sign": {"agree": 2, "disagree": 0}, "on_each_pair's_order": {"agree": 0, "disagree": 0, "too_close_to_tell": 1}, "mean_difference": 0.02, "mean_absolute_difference_as_percent_of_the_mean_size": 5.6, "mean_absolute_difference_in_changes_between_members_as_percent_of_their_mean_size": null}, "PBEsol against r²SCAN": {"on_each_member's_sign": {"agree": 2, "disagree": 0}, "on_each_pair's_order": {"agree": 0, "disagree": 0, "too_close_to_tell": 1}, "mean_difference": 0.02, "mean_absolute_difference_as_percent_of_the_mean_size": 5.6, "mean_absolute_difference_in_changes_between_members_as_percent_of_their_mean_size": null}}}]}